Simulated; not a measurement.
{"material": "amorphous Si₆₄N₂₂H₁₄ at 2.447 g/cm³", "family": "covalent amorphous films", "design": {"base": "Si", "second": "H", "second_percent": 14, "third": "N", "third_percent": 22, "fourth": null, "fourth_percent": 0, "packing": 99}, "nominal_atomic_percent": {"H": 14.0, "N": 22.0, "Si": 64.0}, "method": "One cell of this glass, which learned potentials quenched from the melt and DFT then relaxed. One cell's values scatter about the glass's. Springs hindered gas molecules from forming while it was hot, and where there is Si they also hinder any O from bonding to C or H. The density is an input. So fast a quench leaves far more dangling bonds than a real film has, and the composition may really crystallise or unmix. VASP then calculated the cells in r²SCAN+rVV10 at one k-point, without spin. A cell counts as relaxed if no force is over 0.15 eV/Å. A learned potential proposes how the ions follow a strain or a field, and directions in which it slides are pinned. That can leave one cell's modulus a fifth too high. The moduli are Voigt's averages, an upper bound. Neighbours are counted within 0.4 Å of the sum of their covalent radii but not across four-membered rings, and their means are over the atoms other than hydrogen. The mean bond length averages each kind of bond's median, and leaves out bonds to hydrogen. The formation energy is from the elements' crystals and molecules, whose runs had their own cutoff and k-meshes, with no correction. The electrons' responses are plain r²SCAN's. The spectrum is of independent electrons on a finer mesh, with the empty bands raised by HSE06's shift. The index is at 633 nm, from ε∞ in a finite field, with that spectrum's dispersion. A defect's absorption can pull a cell's index below √ε∞.", "check_against_measurements": {"summary": "Against measurements on deposited films, at their measured densities, this method's mean error, and its root-mean-square error in a change, were: Young's modulus 15% high and 31% (9 cases, and 4 with no value); index 31% high and 76% (10 cases, and 7 with no value); dielectric constant κ 4% low and 23% (13 cases, and 1 with no value). Over amorphous materials of all sorts, they were 1% high and 2% for 50 bond lengths, and 1% high and 13% for 53 coordination numbers. The index did no better than predicting no change. No formation energy or thermal conductivity was compared.", "properties": {"Young's modulus": {"bar": "missed, with an error in a change of 31%, against a bar of 22% and 143% for predicting no change", "least_change_taken_as_resolved": "37%"}, "dielectric constant κ": {"bar": "missed, with an error in a change of 23%, against a bar of 15% and 40% for predicting no change", "least_change_taken_as_resolved": "27%"}, "mean bond length": {"bar": "missed, with an error in a change of 2.7% among films, against a bar of 2% and 22% for predicting no change", "least_change_taken_as_resolved": "4%"}, "mean coordination number": {"bar": "missed, with an error in a change of 13% (15% among films), against a bar of 10% and 69% for predicting no change", "least_change_taken_as_resolved": "17%"}}, "failed": {"refractive index": "an error in a change of 76%, against a bar of 3.5% and 18% for predicting no change"}}, "atoms_in_the_cell": {"H": 16, "N": 24, "Si": 71}, "density_g_per_cm3": 2.447, "youngs_modulus_gpa": 117.261, "mean_coordination": 3.758, "mean_bond_length_angstrom": 2.102, "formation_energy_ev_per_atom": -0.197, "pressure_gpa": 1.867, "bulk_modulus_gpa": 77.638, "shear_modulus_gpa": 46.969, "failures": [], "structure_from_the_learned_potential": {"cubic_cell_side_angstrom": 11.677, "positions_angstrom": {"H": [[9.153, 9.513, 11.35], [11.293, 2.401, 11.113], [9.625, 0.221, 5.331], [3.767, 2.947, 0.263], [11.471, 0.805, 7.618], [9.232, 7.782, 10.069], [7.927, 4.217, 4.55], [4.945, 0.209, 0.524], [7.416, 11.089, 5.696], [10.576, 2.846, 8.099], [10.531, 3.475, 5.088], [4.728, 10.393, 9.824], [5.902, 3.695, 5.315], [8.3, 3.699, 10.857], [9.389, 5.165, 3.128], [11.515, 9.767, 4.585]], "N": [[4.556, 1.5, 9.97], [1.737, 9.075, 10.256], [5.944, 11.666, 7.956], [7.375, 10.643, 10.078], [5.234, 1.163, 5.485], [8.934, 11.618, 7.766], [2.222, 10.512, 7.735], [10.122, 2.833, 4.413], [9.941, 0.522, 9.912], [6.331, 2.32, 0.463], [7.369, 1.632, 9.648], [3.257, 4.296, 8.318], [10.281, 0.66, 2.697], [5.661, 2.798, 7.73], [4.912, 2.154, 2.901], [5.424, 4.11, 10.193], [0.346, 2.743, 2.264], [1.75, 0.212, 10.144], [7.809, 2.188, 2.946], [7.818, 2.016, 5.876], [2.61, 10.892, 1.008], [0.756, 1.221, 4.599], [11.375, 10.192, 8.72], [8.937, 1.578, 0.448]], "Si": [[1.366, 10.398, 9.231], [3.144, 8.037, 10.074], [0.248, 3.239, 7.607], [10.981, 8.809, 7.719], [11.451, 6.529, 5.008], [1.507, 10.508, 2.314], [1.978, 3.462, 9.23], [5.989, 10.291, 9.05], [6.63, 7.576, 11.015], [11.156, 11.423, 1.439], [7.927, 8.06, 5.217], [5.609, 6.795, 3.049], [2.884, 1.353, 9.379], [2.858, 7.408, 7.827], [7.745, 2.364, 11.169], [6.602, 8.081, 8.617], [1.926, 2.111, 1.86], [8.38, 5.849, 7.869], [5.416, 4.83, 1.932], [8.687, 0.988, 2.064], [0.342, 4.398, 1.748], [2.799, 5.248, 6.903], [0.675, 8.344, 11.431], [2.436, 9.258, 6.483], [9.969, 5.551, 1.808], [2.794, 0.434, 7.246], [2.141, 0.575, 3.69], [3.098, 6.171, 11.51], [8.428, 0.382, 6.174], [1.509, 2.051, 5.954], [4.537, 9.489, 5.343], [11.211, 1.87, 3.534], [6.149, 2.481, 6.102], [4.965, 2.709, 11.139], [2.7, 3.922, 4.919], [4.899, 11.523, 6.552], [1.359, 4.625, 11.275], [4.689, 8.715, 0.009], [4.563, 0.848, 3.938], [8.108, 5.564, 0.391], [1.671, 0.392, 0.196], [10.461, 7.841, 2.238], [10.555, 11.652, 8.402], [5.862, 1.488, 8.83], [0.321, 8.768, 5.585], [7.385, 9.715, 11.55], [11.616, 6.296, 10.54], [7.459, 10.612, 2.119], [8.41, 2.833, 4.452], [9.285, 6.292, 10.132], [8.323, 0.244, 9.373], [5.71, 7.404, 5.369], [4.983, 4.225, 8.498], [6.352, 2.748, 2.164], [8.612, 8.843, 3.138], [8.707, 8.218, 7.433], [9.226, 6.212, 5.726], [0.465, 5.39, 6.892], [3.694, 3.433, 2.803], [2.504, 7.454, 3.742], [5.278, 10.465, 3.206], [7.43, 7.352, 1.759], [4.312, 10.68, 1.099], [5.362, 5.481, 11.302], [6.007, 6.15, 7.45], [10.448, 1.192, 11.373], [1.084, 8.264, 2.133], [1.366, 5.418, 3.63], [0.572, 7.012, 8.467], [3.742, 7.372, 1.75], [10.457, 9.413, 0.507]]}}, "structure_relaxed_by_dft": {"cubic_cell_side_angstrom": 11.677, "positions_angstrom": {"H": [[9.178, 9.502, 11.365], [11.268, 2.44, 11.097], [9.592, 0.21, 5.23], [3.775, 2.922, 0.297], [11.503, 0.84, 7.558], [9.169, 7.67, 10.174], [7.926, 4.251, 4.521], [5.041, 0.225, 0.604], [7.383, 11.093, 5.652], [10.55, 2.864, 8.122], [10.548, 3.4, 5.131], [4.795, 10.331, 9.84], [5.872, 3.721, 5.306], [8.494, 3.554, 10.614], [9.46, 5.209, 3.22], [11.446, 9.833, 4.638]], "N": [[4.521, 1.496, 9.959], [1.699, 9.056, 10.259], [5.91, 11.636, 7.928], [7.447, 10.612, 9.973], [5.223, 1.161, 5.466], [8.954, 11.664, 7.691], [2.241, 10.523, 7.776], [10.121, 2.817, 4.412], [9.945, 0.582, 9.842], [6.356, 2.346, 0.42], [7.32, 1.59, 9.629], [3.226, 4.277, 8.339], [10.31, 0.659, 2.645], [5.624, 2.775, 7.715], [4.943, 2.168, 2.882], [5.404, 4.102, 10.185], [0.372, 2.756, 2.284], [1.74, 0.212, 10.17], [7.834, 2.208, 2.91], [7.797, 2.024, 5.837], [2.661, 10.914, 1.009], [0.761, 1.229, 4.604], [11.364, 10.228, 8.719], [8.907, 1.52, 0.422]], "Si": [[1.352, 10.399, 9.258], [3.123, 8.014, 10.079], [0.215, 3.273, 7.617], [10.962, 8.823, 7.743], [11.433, 6.582, 5.011], [1.547, 10.534, 2.314], [1.938, 3.473, 9.275], [6.021, 10.249, 9.0], [6.618, 7.615, 11.167], [11.186, 11.465, 1.36], [7.884, 8.058, 5.211], [5.599, 6.821, 3.032], [2.853, 1.367, 9.382], [2.829, 7.405, 7.83], [7.768, 2.369, 11.119], [6.616, 8.016, 8.682], [1.953, 2.126, 1.895], [8.373, 5.885, 7.915], [5.406, 4.852, 1.931], [8.682, 0.962, 2.056], [0.364, 4.423, 1.781], [2.781, 5.234, 6.917], [0.652, 8.311, 11.444], [2.418, 9.28, 6.504], [9.995, 5.551, 1.862], [2.772, 0.451, 7.244], [2.153, 0.575, 3.709], [3.124, 6.162, 11.5], [8.411, 0.391, 6.103], [1.471, 2.07, 5.98], [4.51, 9.449, 5.343], [11.216, 1.866, 3.523], [6.126, 2.488, 6.081], [4.958, 2.699, 11.134], [2.677, 3.944, 4.926], [4.873, 11.515, 6.521], [1.371, 4.655, 11.298], [4.65, 8.716, 0.02], [4.594, 0.85, 3.904], [8.159, 5.32, 0.519], [1.72, 0.421, 0.226], [10.497, 7.825, 2.333], [10.571, 0.019, 8.347], [5.823, 1.458, 8.812], [0.304, 8.815, 5.595], [7.458, 9.751, 11.481], [11.584, 6.274, 10.534], [7.467, 10.584, 2.136], [8.41, 2.857, 4.426], [9.257, 6.175, 10.233], [8.329, 0.263, 9.302], [5.68, 7.351, 5.373], [4.96, 4.207, 8.497], [6.379, 2.79, 2.123], [8.577, 8.786, 3.11], [8.689, 8.291, 7.416], [9.208, 6.257, 5.783], [0.448, 5.424, 6.893], [3.709, 3.442, 2.809], [2.496, 7.544, 3.762], [5.277, 10.433, 3.21], [7.449, 7.241, 1.736], [4.359, 10.675, 1.09], [5.4, 5.487, 11.304], [5.984, 6.139, 7.462], [10.424, 1.227, 11.327], [1.071, 8.312, 2.129], [1.374, 5.484, 3.638], [0.556, 7.036, 8.487], [3.726, 7.379, 1.756], [10.468, 9.392, 0.582]]}}, "run_times": ["melt and quenches on learned NEPs in LAMMPS, and an anneal on PET-MAD-S 1.6, 6 runs (111 to 112 atoms): 6,137 to 6,366 s each on 4 vCPUs (AMD EPYC).", "r²SCAN+rVV10 relaxation in VASP, 6 runs (111 to 112 atoms): 428 to 1,588 s each on 16 vCPUs (AMD EPYC, Intel Xeon).", "r²SCAN response to a field in VASP, 3 runs (111 atoms): 1,666 to 2,311 s each on 16 vCPUs (AMD EPYC).", "r²SCAN+rVV10 force constants in VASP, 3 runs (111 atoms): 417 to 959 s each on 16 vCPUs (AMD EPYC, Intel Xeon).", "r²SCAN+rVV10 elastic constants in VASP, 6 runs (111 to 112 atoms): 674 to 1,329 s each on 16 vCPUs (AMD EPYC, Intel Xeon).", "HSE06 levels in VASP, 4 runs (111 atoms): 94 to 150 s each on 16 vCPUs (AMD EPYC, Intel Xeon).", "r²SCAN optical spectrum in VASP, 4 runs (111 atoms): 573 to 745 s each on 16 vCPUs (AMD EPYC).", "r²SCAN response to a field in VASP, with no result: 54 s on 16 vCPUs (Intel Xeon)."]}